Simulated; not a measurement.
{"formula": "Cr3Fe3SiAs2", "space_group": "P-62m", "property": "magnetic ground state among collinear orders", "method": {"name": "r²SCAN", "program": "dft", "known_error": "On metals of V to Ni other than oxides and halides in our tests, it told rightly whether a magnet has a net moment or is an antiferromagnet in 82 of 96, made strong magnets' net moments 14% too large on average, and gave moments to 13 of 22 that have no magnetic order. Its competing phases and elements may have used any of our builds. Put on one zero, their energies agreed within 0.13 meV per atom in nine of ten, but about one magnetic run in fifty ended in another state."}, "notes": ["The moments are spins alone, and a site's is that within a sphere whose radius is about 0.4 of its atom's shortest bond.", "r²SCAN puts the magnetic metals Cr, Fe and Co too low in energy beside many of their compounds, so one that has been made can seem unstable, most of all where that element is among its competing phases.", "Plain r²SCAN's moments in the antiferromagnetic metals that we tested were about right where the measured ones are large, but 1 to 2 μB too high where those are about 2 μB or less. Plain r²SCAN also gives moments, small or large, to many metals that have no magnetic order.", "r²SCAN's large moments on Cr made several metals' volumes over 5% too large in our tests."], "caution": "Some of these results are doubtful; see the notes after them.", "structure": {"cell": {"a": 6.233, "c": 3.543}, "sites": [["Cr", "3f", 0.3958, 0, 0], ["Fe", "3g", 0.7557, 0, 0.5], ["Si", "1a", 0, 0, 0], ["As", "2d", "1/3", "2/3", 0.5]], "relaxed_in": "r²SCAN", "starting_structure": "a calculated one from the Materials Project"}, "values": {"magnetic_order": "antiferromagnetic", "kind_of_order_is_decided_in_this_method": true, "net_moment_μB_per_formula_unit": 0.0, "site_moments_μB": {"Cr": [2.88, -2.88, 2.69, -2.69], "Fe": [2.2, -2.2], "Si": [0.14, -0.14], "As": [0.04, -0.04]}, "list_of_orders": [{"order": "the ground state's order (spins opposed in none of the Fe–Fe pairs at 2.66 Å, none of the Cr–Fe pairs at 2.79 Å, 2/3 at 2.90 Å and none of the Cr–Cr pairs at 4.30 Å)", "energy_meV_per_magnetic_atom": -48}, {"order": "spins opposed in 2/3 of the Fe–Fe pairs at 2.66 Å, 2/3 of the Cr–Fe pairs at 2.79 Å, none at 2.90 Å and none of the Cr–Cr pairs at 4.30 Å (1.4 μB on Fe)", "energy_meV_per_magnetic_atom": -5.3}, {"order": "parallel spins", "energy_meV_per_magnetic_atom": 0}, {"order": "Cr opposed to Fe (spins opposed in none of the Fe–Fe pairs at 2.66 Å, all of the Cr–Fe pairs at 2.79 Å, all at 2.90 Å and none of the Cr–Cr pairs at 4.30 Å)", "energy_meV_per_magnetic_atom": 28}]}, "ground_state": {"method": "r²SCAN", "program": "dft", "energy_above_hull_meV_per_atom": 103}, "notes_on_the_results": {"notes": ["By their coarse meshes of k-points, the list's energies can be several meV off.", "Spins are parallel out to 2.79 Å, and opposed in 2/3 of the Cr–Fe pairs at 2.86 Å and in 2/3 of the Cr–Cr pairs at 3.31 Å.", "This is the lowest state found from 21 collinear starts. The list's distances and energies, per Cr or Fe atom, are from rougher runs with fewer k-points, on the structure relaxed from parallel spins. With the two compared states relaxed and with the full k-points, this state lies 62 meV per Cr or Fe atom below parallel spins. The list leaves out further states, from +3.3 up.", "By our own fit to the orders' energies, the couplings compete. So a non-collinear order, which this search leaves out, is likely to be lower.", "In its magnetic order, a distortion strains the crystal by up to 0.4% and shifts atoms by up to 0.07 Å, which is averaged out in the structure that is given."]}}